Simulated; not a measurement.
{"formula": "Hf6Co5Cu", "space_group": "Immm", "property": "magnetocrystalline anisotropy and orbital moments", "method": {"name": "r²SCAN with spin–orbit coupling, in the projected form, by second variation, summed by tetrahedra", "program": "dft", "known_error": "On 20 ferromagnetic metals in our tests, given their measured structures and orders, it had the measured easy direction for 16 and the anisotropy constant within a factor of two for 10, but another order can reverse its sign. r²SCAN has no unique form for spins that can tilt. On 60 random magnets with small cells, in the DFT code but with smearing, older PAW data and coarser k-meshes, the spin–orbit part in its multicollinear form, which we trust less, differed from the projected form's by a median of 21%, and had the other sign for 6. In the projected form, second variation came within 10% of self-consistent runs for 56 of the 58 of those that had both."}, "notes": ["With so heavy an element, second variation can be a third off a self-consistent result.", "The anisotropy is for 0 K, and includes the dipolar energy. We haven't tested the orbital moments against measurements.", "An element's sites are numbered as they come in the structure.", "The remaining notes are on the crystal's structure and ground state.", "r²SCAN puts the magnetic metals Cr, Fe and Co too low in energy beside many of their compounds, so one that has been made can seem unstable, most of all where that element is among its competing phases.", "r²SCAN can give a metal moments that are too large, or that the real one lacks, and can choose the wrong order."], "caution": "Some of these results are doubtful; see the notes after them.", "values": {"anisotropy_constant_MJ_per_m3": 0.081, "anisotropy_energy_meV_per_magnetic_atom": 0.02, "easy_axis": "a", "hard_axis": "c", "direction_is_clear_of_the_k_point_error": false, "spin_magnetisation_T": 0.26, "orbital_moments_μB": {"spins along a": {"Hf1": -0.023, "Hf2": -0.018, "Co1": 0.07, "Co2": 0.068, "Co3": 0.073, "Cu": 0.01}, "spins along b": {"Hf1": -0.02, "Hf2": -0.018, "Co1": 0.072, "Co2": 0.069, "Co3": 0.073, "Cu": 0.012}}}, "structure": {"cell": {"a": 4.498, "b": 6.354, "c": 13.491}, "sites": [["Hf", "4g", 0, 0.2478, 0], ["Hf", "8l", 0, 0.2508, 0.3325], ["Co", "2b", 0, 0.5, 0.5], ["Co", "4i", 0, 0, 0.1666], ["Co", "4j", 0.5, 0, 0.3334], ["Cu", "2c", 0.5, 0.5, 0]], "relaxed_in": "r²SCAN", "starting_structure": "a calculated one from the Alexandria database"}, "ground_state": {"method": "r²SCAN", "program": "dft", "energy_above_hull_meV_per_atom": 22, "magnetic_order": "ferromagnetic"}, "notes_on_the_results": {"notes": ["Spin–orbit coupling is added to the collinear state by second variation. In r²SCAN the spin moments within atomic spheres are Hf1 −0.22, Hf2 −0.20, Co1 1.45, Co2 1.46, Co3 1.46, Cu −0.08 μB.", "The easiest direction comes out as a. Spins along b cost 0.0196 meV per magnetic atom more, and along c, the hardest, 0.0291. The barrier between the first two is K = 0.081 MJ/m³, to within about 0.111 from the k-points and how they are summed. K is too near its error, so which direction is easier isn't settled.", "In meV per magnetic atom, the energy along b less that along a is made of +0.0356 from spin–orbit coupling in second variation with smearing, −0.0165 from removing the smearing and +0.0006 from the dipolar fields between the atoms (without a sample's shape). Half the change in each element's spin–orbit energy is Hf +0.0196, Co +0.0034, Cu −0.0025. That splits what two elements cause together equally between them, and would add up to the first part if second order were exact. Here the shares add up to +0.0205, which is far from it, so they are at best a rough guide to which element causes the anisotropy.", "Orbital moments are means over a site's atoms, projected on orthogonalised (Löwdin) atomic orbitals, in second variation, and positive where parallel to the atom's spin.", "The anisotropy field 2|K|/M would be 0.79 T and the hardness 1.24, but no field, magnetic hardness or energy product is given as a value, since K's sign isn't settled.", "The dipolar part is summed over the spin density of the run without spin–orbit coupling. It leaves out each atom's field on itself, taking an atom to be all the points that lie nearest to it. With touching spheres as the atoms, it would be +0.0005 meV per magnetic atom, in place of +0.0006.", "In its projected form, r²SCAN sees the spin density only along the direction that is being tested, so a tilt of the spins away from that direction has no exchange field.", "The finest k-mesh has 6,561 points. The directions' energies are summed on it by tetrahedra, which have no smearing but converge more slowly with the k-mesh. The density, the spin and orbital moments and the elements' shares have a Gaussian smearing of 0.1 eV. The PAW data and the cutoff, of 561 eV, are the defaults of the DFT code."]}, "run_times": {"this_property": ["r²SCAN single point (12 atoms, 243 k-points, spin-polarised): 96 s on 8 vCPUs (Intel Xeon).", "NumPy and SciPy, dipolar sum over the spin density: 10 s on 8 vCPUs (Intel Xeon).", "r²SCAN single point with force-theorem magnetic anisotropy, continued from the converged state, 2 runs (12 atoms, 243 k-points, spin-polarised): 11 min (1,944-point k-mesh for the non-self-consistent bands) and 22 min (6,561-point k-mesh for the non-self-consistent bands) on 8 vCPUs (Intel Xeon).", "Together these used 4.7 vCPU-hours."]}}